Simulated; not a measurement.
{"formula": "K3GdF6", "space_group": "P2_1/c", "property": "the electronic and static permittivities, Born charges and optical vibrations at Γ", "method": {"name": "the dielectric response, starting from the crystal as relaxed in revPBE", "program": "our DFT code", "run_in": "revPBE", "as_run": ["Our DFT code calculated the response to a field and the vibrations at Γ by perturbation theory in revPBE, for the relaxed crystal, in its magnetic order."], "by_quantity": ["birefringence: revPBE, of the electrons alone, at long wavelengths; in size", "refractive index: revPBE, of the electrons alone, at long wavelengths"], "in_general": "Perturbation theory gives the electronic permittivity and, except in most magnets, the Born charges. Where it can't take the ground state's functional, another stands in. Harmonic vibrations give the ions' part. Against measurements, r²SCAN's electronic permittivity was typically 5% off (HSE06's 2%), at worst 31% high or 66% low, and the top frequency 3%. Across 120 crystals, r²SCAN's static permittivity was typically 4% off below 20, and 21% above. Our DFT code gives the electrons' response and force constants. A repeat uses VASP. Our own scripts take slopes where runs give only forces or Berry phases, impose symmetry and sum rules, find the modes, and apply Gonze and Lee's formulas."}, "notes": ["Our DFT code calculated the response to a field and the vibrations at Γ by perturbation theory in revPBE, for the relaxed crystal, in its magnetic order."], "caution": "Some of these results are doubtful; see the notes after them.", "values": {"electronic_permittivity": 1.93, "static_permittivity": null, "refractive_index": 1.391, "birefringence": 0.008, "lowest_optical_vibration_at_Γ_in_cm⁻¹": 21, "highest_vibration_at_Γ_without_the_longitudinal_shift_in_cm⁻¹": 421, "highest_vibration_at_Γ_with_the_longitudinal_shift_in_cm⁻¹": 421}, "structure": {"cell": {"a": 6.587, "b": 6.805, "c": 11.5, "beta": 124.35}, "sites": [["K", "2a", 0, 0, 0], ["K", "4e", 0.2277, 0.0454, 0.7409], ["Gd", "2d", 0.5, 0, 0.5], ["F", "4e", 0.1727, 0.1752, 0.4533], ["F", "4e", 0.2563, 0.7311, 0.424], ["F", "4e", 0.3937, 0.0657, 0.2798]], "relaxed_in": "revPBE", "starting_structure": "a calculated one from the Materials Project"}, "notes_on_the_results": {"notes": ["Electronic permittivity ε∞, with the ions held: 1.93 along b, and from 1.92 to 1.95 in the plane of a and c, with a mean of 1.93. Well below the gap and above the vibrations, the mean gives a refractive index of 1.391, and the birefringence is 0.008.", "Born charges in e, as means over directions: K1 +1.20, K2 +1.16, Gd +3.36, F1 −1.15 (principal values −1.72, −0.88 and −0.84), F2 −1.15 (principal values −1.74, −0.88 and −0.83), F3 −1.14 (principal values −1.68, −0.93 and −0.81).", "The static permittivity is too unsure to count as a result. A polar vibration, at 21 cm⁻¹, is too near zero to tell whether the crystal would distort, since for such a vibration a real frequency under 25 cm⁻¹ can't be told from an imaginary one. As calculated, the static permittivity would be 9.63 along b, and from 8.91 to 46.8 in the plane of a and c, with a mean of 21.8. The polar vibrations' mean frequency, weighted by what each adds and taken over inverse squares, is only roughly 25 cm⁻¹.", "Optical vibrations at Γ, without the longitudinal shift, run from 21 to 421 cm⁻¹, and number 57. The lowest one's kinetic energy is 53% F, 24% K and 23% Gd, and the highest one's 100% F. With the field that a long polar wave brings, the polar vibrations reach 395 cm⁻¹ at most, so the highest frequency is still the 421 of one that isn't polar."], "on_the_method": {"caveats": ["The static permittivity is too unsure to count as a result. A polar vibration, at 21 cm⁻¹, is too near zero to tell whether the crystal would distort, since for such a vibration a real frequency under 25 cm⁻¹ can't be told from an imaginary one."]}}, "run_times": {"this_calculation": ["Our DFT code, revPBE DFPT Γ-point phonons, permittivity and Born charges with their ground state (20 atoms, 24 k-points, spin-polarised): 8.0 min on 16 vCPUs (AMD EPYC)."]}}